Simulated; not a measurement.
{"formula": "BaSe", "space_group": "Fm-3m", "property": "orbital make-up of the electronic states", "method": {"name": "r²SCAN+rVV10, with Löwdin's projections of the states", "program": "our DFT code", "known_error": "In our tests on 61 crystals, our DFT code and VASP agreed within 0.05 eV on a centre and 1 point on a share nine times in ten, but another choice of orbitals often changes a share by 10 to 60% of itself, and typically moves a centre by 0.1 eV, or by 0.3 for an early metal's d and 0.7 for a metal's p."}, "notes": ["Our DFT code projects the states on free atoms' orbitals, made orthogonal by Löwdin's method, and our own script averages over energy, so counts and shares are approximate.", "A shell's centre is the mean energy of the middle 80% of its filled states, over all its element's atoms, and its marks are the means around their 10% and 90% points. Its count includes its share of the bonds, so a formally empty shell has one too.", "Energies are from the valence-band top, and states are counted down to −17 eV. A shell may have gaps between its marks, so its centre is a mean and needn't be a level. Weight in a distant band can pull a mark far out, and the centre too.", "The shares of the highest filled and the lowest empty state are means over any states that are degenerate with them. Those within 0.3 eV can differ, since a flatter band nearby can outweigh that state.", "The rest of the states lies in shells that aren't named, such as most elements' outer s, or in no orbital, as between the atoms. Most metals' empty p shells aren't projected on, so their neighbours' counts and shares take in part of that weight.", "The empty d shell of Ba is projected on for the shares, and not for the counts.", "The d shell of Ba is wide enough to take in part of the neighbours' states, so its weight in the filled states can be too high.", "These states are calculated without spin–orbit coupling, which would split Ba 5p and Se 4p.", "The remaining notes are on the crystal's structure and ground state.", "The gap in r²SCAN+rVV10 is typically 20 to 30% too narrow, by our tests."], "values": {"filled_shells": {"Ba 5p": {"electrons_per_atom": 6.0, "centre_eV": -11.92, "lower_mark_eV": -12.5, "upper_mark_eV": -11.0}, "Se 4p": {"electrons_per_atom": 5.5, "centre_eV": -0.83, "lower_mark_eV": -1.5, "upper_mark_eV": -0.4}}, "shares_within_0.3_eV_of_the_valence_band_top_percent": {"Se 4p": 90, "Ba 5d": 6, "the rest": 3}, "shares_within_0.3_eV_of_the_conduction_band_bottom_percent": {"Ba 5d": 96, "Se 4p": 2, "the rest": 2}, "shares_of_the_highest_filled_state_percent": {"Se 4p": 97, "the rest": 3}, "shares_of_the_lowest_empty_state_percent": {"Ba 5d": 98, "the rest": 2}}, "structure": {"cell": {"a": 6.608}, "sites": [["Ba", "4a", 0, 0, 0], ["Se", "4b", 0.5, 0.5, 0.5]], "relaxed_in": "r²SCAN+rVV10", "starting_structure": "a measured one from the Crystallography Open Database"}, "ground_state": {"method": "r²SCAN+rVV10", "program": "our DFT code", "energy_above_hull_meV_per_atom": 0, "magnetic_order": "none"}, "notes_on_the_results": {"notes": ["The highest energy at which Ba 5p holds most of the states is −11.72 eV, and the next band begins 0.60 eV above that."]}, "run_times": {"this_property": ["Our DFT code, r²SCAN+rVV10 single point with density of states, 2 runs (2 atoms, 7×7×7 k-mesh, 15×15×15 k-mesh for the density of states): 4 s each on 4 vCPUs (AMD EPYC).", "Of these, the runs added for the analysis of the shells used 16 vCPU-seconds.", "Of these, the runs added for the analysis of the band edges used 16 vCPU-seconds."]}}